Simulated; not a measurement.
{"film": "porous organosilicate glass (SiCOH) with two methyl groups to three Si", "gas": "CH₄", "method": "Plane-wave PAW DFT in VASP 6.6.1, at Γ, in fixed periodic cells with one neutral molecule or atom of the gas. The learned potential PET-MAD-S 1.6, with D3, proposed the sites and paths, and chose the optimiser's steps. Any structure here was then relaxed on r²SCAN+rVV10's own forces, with a cutoff of 400 eV and VASP's standard PAW datasets for most non-metals. Those settings also gave the vibrations, and leave multiple bonds such as N₂'s about 1% too long. Energies are single points at those structures, with more accurate datasets and a cutoff of 600 eV, in r²SCAN+rVV10, rev-vdW-DF2, PBE0-D3(BJ) and r²SCAN. The last lacks long-range dispersion, and any of them may prefer another site or path than the first's. Spin is assumed to be absent. Energies have no zero-point or thermal term, unless they say so.", "cells": "The film is modelled by 5 periodic cells, with no surface, which were chosen from 12 for a low energy and a wide gap. Each was built from chosen groups, with no dangling bond, by Wooten, Winer and Weaire's bond switching on our own rough springs, at a chosen 1.12 g/cm³ and around a pore about 1 nm wide, so its chemistry is assumed, and a deposited film has more defects. The learned potential PET-MAD-S 1.6 then relaxed each, with or without a brief anneal, and kept whichever of 50 or more local disturbances lowered it, and r²SCAN+rVV10 relaxed it to zero stress. This case tried 5 of them, with their atoms relaxed again in VASP.", "check_against_measurements": "This case has no verdict of its own. r²SCAN+rVV10's medians, with zero-point energy, were compared with measurements by marks that were set beforehand. For He, Ne, H₂, O₂, Ar and N₂ in plain, melt-quenched amorphous SiO₂ they're 0.07 eV from silica glass's heats of solution on average, and five bind too strongly. That passes the mark of 0.1 eV, but is 64% of their mean size, so it shows little more than that they're small. SiO₂ of ordinary density that was built by bond switching does the same.", "known_errors": "These are in r²SCAN+rVV10, with percentages of the values' mean size. A case's cells scatter by 0.12 eV (33%) on average, as a standard deviation, so a median of five is itself rough. In cells of 22 films, nearly all of light elements, eight k-points, relaxing at the final settings, or single points in a second code (our DFT code) each moved the value by at most 0.006 eV (under 2%) on average, as did eight copies of the cell with one molecule, in the learned potential. A harder search from another seed found a site more than 0.05 eV lower in 1 of 30 cells, by 0.38 eV (57% of that one).", "film_alone": {"atoms_in_a_cell": {"Si": 27, "C": 18, "O": 45, "H": 54}, "density_g_per_cm3": 1.32, "median_gap_at_Γ_eV": {"r²SCAN+rVV10": 6.24, "rev-vdW-DF2": 5.26, "PBE0-D3(BJ)": 7.77, "r²SCAN": 6.38}}, "definitions": "A cell's energy of solution is that of moving one molecule or atom from the vacuum to the lowest site found in that cell, and is negative where it binds. The gas has to stay whole, with no new covalent bond, though it may bind to a metal's ion, and H₂O, NH₃, HF and H₂ to any cation. The potential relaxed it from dozens of starts in each cell, and r²SCAN+rVV10 from the lowest few of those. A real film also has rare sites that cells so small lack, which could hold the first of a gas more tightly. The gas's vibrations are harmonic, with the film held. One whose force constant is negative or under 0.05 eV/Å² is listed as soft, and is raised to that wherever it's used. The film's strain energy is that of its atoms as they stand, with the gas taken away, minus the relaxed film's. Two of the film's atoms count as bonded up to 0.33 Å beyond their covalent radii's sum, but not a metal to a metal, Si or Ge, nor two cations that only share an edge. A bond is listed as broken or made only if their distance also changes by more than 0.5 Å.", "cells_with_a_value": 5, "free_gas_in_r²SCAN+rVV10": {"bonds_Å": [1.09, 1.09, 1.09, 1.09], "wavenumbers_per_cm": [1320, 1320, 1320, 1560, 1560, 3020, 3140, 3140, 3150]}, "median_energy_of_solution_eV": {"r²SCAN+rVV10": -0.25, "rev-vdW-DF2": -0.25, "PBE0-D3(BJ)": -0.27, "r²SCAN": -0.08}, "methods_with_dispersion_agree": {"on_the_sign": true, "spread_eV": 0.02, "as_a_percent_of_r²SCAN+rVV10's": 8}, "r²SCAN+rVV10's_median_with_the_gas's_zero-point_energy_eV": -0.21, "by_cell": {"cell 1": {"energy_above_the_free_gas_eV": {"r²SCAN+rVV10": -0.25, "rev-vdW-DF2": -0.25, "PBE0-D3(BJ)": -0.27, "r²SCAN": -0.07}, "r²SCAN+rVV10": {"zero-point_energy_above_the_free_gas's_eV": 0.03, "gas's_wavenumbers_per_cm": ["soft", "soft", "soft", 100, 140, 190, 1310, 1310, 1320, 1540, 1540, 3010, 3120, 3130, 3140], "gas's_bonds_Å": [1.09, 1.092, 1.093, 1.093], "nearest_contacts_Å": "H···H 2.53, H···H 2.53, H···H 2.61, H···O 2.67, H···H 2.80, H···O 2.89", "gas's_Bader_charge": 0.01, "from_its_centre_to_the_untouched_film's_nearest_atom_Å": 2.82, "film's_largest_move_Å": "H 0.19", "film's_strain_energy_eV": 0.01, "film's_bonds_changed": "none", "gas's_atoms_from_its_centre_Å": "C 0.00 0.00 0.00; H -1.06 -0.14 -0.24; H 0.11 0.82 0.71; H 0.55 0.25 -0.91; H 0.41 -0.92 0.42", "film's_atoms_within_4_Å_of_that_centre": "H -0.32 2.73 -0.90; H -0.35 -0.80 2.84; H -1.40 0.73 -2.67; H -0.69 -2.89 -1.22; O 2.34 -2.47 -0.56; O 3.41 -0.43 0.61; H -1.85 3.01 -0.06; O 2.45 1.23 2.36; C -1.23 3.33 -0.90; O 3.12 2.14 0.02; Si 3.55 1.07 1.17; C -0.82 -0.57 3.80; C -0.11 -3.81 -1.10"}}, "cell 2": {"energy_above_the_free_gas_eV": {"r²SCAN+rVV10": -0.27, "rev-vdW-DF2": -0.26, "PBE0-D3(BJ)": -0.29, "r²SCAN": -0.1}, "r²SCAN+rVV10": {"zero-point_energy_above_the_free_gas's_eV": 0.04, "gas's_wavenumbers_per_cm": ["soft", 80, 100, 130, 140, 160, 1310, 1320, 1320, 1550, 1550, 3000, 3120, 3130, 3130], "gas's_bonds_Å": [1.091, 1.092, 1.092, 1.093], "nearest_contacts_Å": "H···H 2.53, H···H 2.57, H···O 2.62, H···H 2.65, H···H 2.68, H···O 2.69", "gas's_Bader_charge": 0.0, "from_its_centre_to_the_untouched_film's_nearest_atom_Å": 2.9, "film's_largest_move_Å": "H 0.12", "film's_strain_energy_eV": 0.0, "film's_bonds_changed": "none", "gas's_atoms_from_its_centre_Å": "C 0.00 0.00 0.00; H -0.90 -0.60 0.12; H -0.18 0.77 -0.75; H 0.83 -0.63 -0.32; H 0.25 0.47 0.95", "film's_atoms_within_4_Å_of_that_centre": "H 2.22 1.51 -1.32; H -1.44 2.31 1.31; H -1.91 -0.73 -2.36; H 0.03 -2.85 -1.54; H 1.06 3.29 0.01; H -2.45 -0.70 2.42; O 1.34 2.06 2.73; H -2.94 2.22 0.36; O 2.79 -1.51 -1.95; O 3.29 1.44 1.07; O -0.12 1.59 -3.48; C -2.39 2.81 1.11; C 3.00 1.37 -2.07; O 0.97 -0.78 -3.69; H -1.78 -2.31 2.71; C -1.88 -0.70 -3.45"}}, "cell 3": {"energy_above_the_free_gas_eV": {"r²SCAN+rVV10": -0.23, "rev-vdW-DF2": -0.19, "PBE0-D3(BJ)": -0.23, "r²SCAN": -0.04}, "r²SCAN+rVV10": {"zero-point_energy_above_the_free_gas's_eV": 0.05, "gas's_wavenumbers_per_cm": [70, "soft", 120, 150, 180, 220, 1310, 1310, 1320, 1540, 1550, 3010, 3130, 3140, 3150], "gas's_bonds_Å": [1.09, 1.091, 1.091, 1.093], "nearest_contacts_Å": "H···H 2.34, H···H 2.45, H···O 2.60, H···H 2.60, H···H 2.65, H···O 2.66", "gas's_Bader_charge": 0.0, "from_its_centre_to_the_untouched_film's_nearest_atom_Å": 2.55, "film's_largest_move_Å": "H 0.42", "film's_strain_energy_eV": 0.03, "film's_bonds_changed": "none", "gas's_atoms_from_its_centre_Å": "C 0.00 0.00 0.00; H -0.58 -0.32 -0.86; H 0.33 -0.87 0.58; H -0.62 0.63 0.63; H 0.87 0.57 -0.34", "film's_atoms_within_4_Å_of_that_centre": "H 0.76 -2.38 -1.16; H 0.93 2.26 1.60; H 1.39 0.97 2.72; H -2.56 -0.93 1.70; H 2.58 -0.93 -1.70; O -0.45 2.86 -1.62; H -1.22 -1.37 2.79; O -2.33 2.55 0.21; C 1.65 1.97 2.37; O -2.37 -2.21 -1.40; H -0.98 1.89 2.88; C 0.28 -3.26 -1.60; O 3.53 0.97 0.48; C -2.25 -1.61 2.50; Si -2.03 2.86 -1.35; Si -1.43 -3.48 -0.99; O -2.71 1.71 -2.26; O -1.46 -3.64 0.63"}}, "cell 4": {"energy_above_the_free_gas_eV": {"r²SCAN+rVV10": -0.23, "rev-vdW-DF2": -0.24, "PBE0-D3(BJ)": -0.25, "r²SCAN": -0.08}, "r²SCAN+rVV10": {"zero-point_energy_above_the_free_gas's_eV": 0.03, "gas's_wavenumbers_per_cm": ["soft", "soft", 90, 100, 130, 140, 1300, 1310, 1320, 1540, 1550, 3010, 3130, 3130, 3130], "gas's_bonds_Å": [1.091, 1.091, 1.091, 1.092], "nearest_contacts_Å": "H···H 2.51, H···H 2.59, H···H 2.60, H···H 2.62, H···H 2.71, H···O 2.76", "gas's_Bader_charge": 0.0, "from_its_centre_to_the_untouched_film's_nearest_atom_Å": 2.91, "film's_largest_move_Å": "H 0.13", "film's_strain_energy_eV": 0.01, "film's_bonds_changed": "none", "gas's_atoms_from_its_centre_Å": "C 0.00 0.00 0.00; H -0.19 -1.02 -0.33; H 1.07 0.15 0.11; H -0.49 0.17 0.96; H -0.38 0.70 -0.74", "film's_atoms_within_4_Å_of_that_centre": "H 1.71 -1.76 1.62; H 2.12 -0.08 -2.25; H -3.13 0.84 -0.05; H 0.69 -0.46 -3.21; H 1.87 1.27 2.45; H 2.52 2.18 -0.61; H 3.07 -1.53 -0.19; H 1.11 3.26 -0.68; O -1.10 -1.99 2.81; O -0.68 -3.53 0.72; C 1.78 -0.50 -3.20; H -3.54 -0.52 -1.11; C 1.58 -2.68 2.20; Si -0.17 -3.20 2.22; H 3.94 -0.06 0.32; C -3.95 0.18 -0.38; C 2.19 3.20 -0.83; H 2.42 -0.27 3.14"}}, "cell 5": {"energy_above_the_free_gas_eV": {"r²SCAN+rVV10": -0.26, "rev-vdW-DF2": -0.28, "PBE0-D3(BJ)": -0.29, "r²SCAN": -0.09}, "r²SCAN+rVV10": {"zero-point_energy_above_the_free_gas's_eV": 0.03, "gas's_wavenumbers_per_cm": ["soft", "soft", 80, "soft", 130, 150, 1310, 1310, 1320, 1540, 1550, 3000, 3120, 3130, 3130], "gas's_bonds_Å": [1.092, 1.092, 1.092, 1.093], "nearest_contacts_Å": "H···H 2.53, H···H 2.56, H···H 2.74, H···H 2.78, H···H 2.83, H···H 2.83", "gas's_Bader_charge": -0.01, "from_its_centre_to_the_untouched_film's_nearest_atom_Å": 2.9, "film's_largest_move_Å": "H 0.17", "film's_strain_energy_eV": 0.0, "film's_bonds_changed": "none", "gas's_atoms_from_its_centre_Å": "C 0.00 0.00 0.00; H 0.62 -0.83 -0.34; H -1.04 -0.20 -0.26; H 0.33 0.93 -0.48; H 0.09 0.10 1.08", "film's_atoms_within_4_Å_of_that_centre": "H 2.89 0.43 0.83; H -1.66 2.50 -0.83; H 0.10 -2.03 2.45; H -1.27 0.41 -2.93; H 2.69 -1.16 1.56; H -0.38 2.69 2.28; C 3.27 -0.23 1.62; H 1.20 1.90 -2.93; H -2.26 2.92 0.78; H -1.63 -2.06 2.80; O -0.93 -3.74 0.13; C -2.11 3.30 -0.24; C -0.72 -2.67 2.79; O 1.49 0.79 3.56"}}}, "run_times": ["r²SCAN+rVV10 relaxation and vibrations of the free gas, in VASP (5 atoms): 632 s on 16 vCPUs (Intel Xeon).", "single points in r²SCAN+rVV10, then rev-vdW-DF2, then r²SCAN, then PBE0-D3(BJ), in VASP, 16 runs (5 to 149 atoms): 166 to 2,942 s each on 16 vCPUs (AMD EPYC, Intel Xeon).", "r²SCAN+rVV10 relaxation of the film alone, in VASP, 6 runs (144 atoms): 348 to 1,077 s each on 16 vCPUs (AMD EPYC, Intel Xeon).", "the search for sites and paths with the learned potential PET-MAD-S 1.6, 5 runs (149 atoms): 3,011 to 6,649 s each on 16 vCPUs (AMD EPYC, Intel Xeon).", "r²SCAN+rVV10 relaxation of the gas at a site, in VASP, 20 runs (149 atoms): 286 to 3,569 s each on 16 vCPUs (AMD EPYC, Intel Xeon).", "r²SCAN+rVV10 search for the saddle at a top, in VASP, 76 runs (149 atoms): 407 to 2,905 s each on 16 vCPUs (AMD EPYC, Intel Xeon).", "r²SCAN+rVV10 relaxations from both sides of the highest top, in VASP, 5 runs (149 atoms): 754 to 2,670 s each on 16 vCPUs (AMD EPYC, Intel Xeon).", "single points in r²SCAN+rVV10, in VASP, 10 runs (144 atoms): 287 to 586 s each on 16 vCPUs (AMD EPYC, Intel Xeon).", "r²SCAN+rVV10 vibrations of the gas in the held film, in VASP, 10 runs (149 atoms): 1,284 to 3,044 s each on 16 vCPUs (AMD EPYC, Intel Xeon)."]}